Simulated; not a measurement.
{"formula": "CsCaCl3", "space_group": "Pm-3m", "property": "relaxed structure and ground state", "method": {"name": "vdW-DF-cx", "program": "VASP 6.6.1", "in_general": "The crystal is relaxed with density functional theory in VASP, a plane-wave PAW code, using vdW-DF-cx, a nonlocal van der Waals functional, with spin. DFT starts from a learned potential's guess (PET-MAD or PET-OMat) where that lies near the starting structure, and from the starting structure too where the guess goes far. A few collinear magnetic orders are tried wherever a moment survives, and the relaxation keeps the starting symmetry unless such an order lowers it. All this is at 0 K, for perfectly ordered crystals, without zero-point energy, spin–orbit coupling or a Hubbard U. VASP gives the energies, forces and stresses, and our own optimiser moves the atoms and the cell, with the stress corrected for the finite cutoff."}, "structure": {"cell": {"a": 5.368}, "sites": [["Cs", "1a", 0, 0, 0], ["Ca", "1b", 0.5, 0.5, 0.5], ["Cl", "3c", 0, 0.5, 0.5]], "relaxed_in": "vdW-DF-cx", "starting_structure": "the ideal cubic perovskite, at the Materials Project's calculated volume", "before_relaxation": {"space_group": "Pm-3m", "cell": {"a": 5.418}, "sites": [["Cs", "1a", 0, 0, 0], ["Ca", "1b", 0.5, 0.5, 0.5], ["Cl", "3c", 0, 0.5, 0.5]]}}, "values": {"volume_Å3_per_atom": 30.94, "density_g_per_cm3": 3.0, "formation_energy_eV_per_atom": -2.491, "band_gap_eV": 5.56, "least_direct_gap_eV": 5.76, "magnetic_order": "none"}, "notes_on_the_results": {"notes": ["Relaxed CsCaCl₃: space group Pm-3m, 5 atoms in the primitive cell, 30.94 Å³ per atom, 3.00 g/cm³", "Neighbours: Cs has 12 Cl at 3.80 Å [CsCl₁₂ cuboctahedron]. Ca has 6 Cl at 2.68 Å [CaCl₆ octahedron]. Cl has 2 Ca at 2.68 Å (180° apart) and 4 Cs at 3.80 Å.", "Formation energy: −2.491 eV per atom, from bcc Cs (space group Im-3m), fcc Ca (space group Fm-3m) and Cl₂ molecules.", "Magnetism: no moments survive from a start with parallel spins.", "Band gap (vdW-DF-cx): 5.56 eV, indirect, from R to Γ. The least direct gap is 5.76 eV, at Γ."]}, "run_times": {"this_calculation": ["The learned potential PET-MAD, first guess at the structure, which DFT may not use (5 atoms): 10 s on 4 vCPUs (AMD EPYC).", "VASP, vdW-DF-cx single point, 2 runs (5 atoms): 27 s (128 k-points) and 38 s (32 k-points, spin-polarised, light settings) on 16 vCPUs.", "The learned potential PET-OMat, finite-difference Hessian to precondition DFT's relaxation (5 atoms): 12 s on 4 vCPUs (AMD EPYC).", "VASP, vdW-DF-cx relaxation (5 atoms, 32 k-points, 3 steps): 59 s on 16 vCPUs (AMD EPYC).", "VASP, vdW-DF-cx single point with band energies (5 atoms, 54 k-points, bands at 46 k-points): 39 s on 16 vCPUs (AMD EPYC).", "Together these used 45 vCPU-minutes."]}}